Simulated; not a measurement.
{"material": "AgMg(110) on B-ended NbB₂(0001) (aluminium diboride structure)", "family": "metal films on borides", "design": {"metal": "AgMg(110)", "substrate": "NbB2(0001):B"}, "interface": "AgMg(110) on B-ended NbB₂(0001) (aluminium diboride structure)", "metal_structure": "caesium chloride", "model": "A clean film on a clean face, at 0 K. It is strained to a common cell with at least six of its atoms to a layer, and never to a smaller one or a multiple of that, even where the two lattices match, so it usually meets the face at many different sites. The work of adhesion is the work to part them, or twice the metal's surface energy if that is less. The contact angle follows from it by the Young–Dupré equation.", "method": "r²SCAN+rVV10 with PAW at 450 eV, in the DFT code. The learned potential PET-MAD searched for the face's reconstruction and the film's placing, and DFT relaxed the lowest that it found, with the ceramic's lower half held and the film's outer layers rigid. There is no dipole correction. Each material's crystal and surface energy, and an insulator's band edges, were calculated once beforehand, and aren't among this design's timed runs.", "check_against_measurements": {"summary": "The work of adhesion was compared with published wetting, mostly read at second hand (Samsonov 1973, Passerone 2006 and 2007, and others). Nearly all is of liquid drops, whose works were divided by 0.78, the median ratio of the liquids' measured tensions to the calculated surface energies. On 18 pairs, changes were 1.21 J/m² off, against 1.36 for predicting none. All 18 were calculated to wet fully, though 13 were measured at over 90°, perhaps on oxidised faces. Each value is then twice the metal's surface energy, whatever the substrate. With one disputed pair, Cu on TiB₂, the method is no better than predicting no change. The height is unchecked. Those pairs are all on TiB₂, ZrB₂ and HfB₂, so the other borides are unchecked, as are films of Sb, Bi and compounds.", "properties": {"work of adhesion": {"bar": "missed, with an error in a change of 1.21 J/m² where at most 0.45 was allowed, and 55% of signs right where 80% were needed", "least_change_taken_as_resolved": "1.3 J/m²"}}}, "warnings": ["The film is perfectly ordered, and none of its elements is let gather at a face. Its contact angle is only formal."], "caution": "Some of these results are doubtful; see the notes after them.", "work_of_adhesion_J_per_m2": 2.18, "work_to_part_J_per_m2": 2.6, "work_to_part_before_sides_relax_J_per_m2": 2.83, "work_to_part_by_PET_MAD_J_per_m2": 2.15, "contact_angle_degrees": 0, "metal_surface_energy_J_per_m2": 1.09, "ceramic_surface_energy_mean_of_both_faces_J_per_m2": 3.32, "first_layer_above_highest_ceramic_atom_angstrom": 2.01, "first_layer_to_nearest_ceramic_atom": {"Ag–B": {"least_angstrom": 2.39, "mean_angstrom": 2.47}, "Ag–Nb": {"least_angstrom": 4.03, "mean_angstrom": 4.12}, "Mg–B": {"least_angstrom": 2.27, "mean_angstrom": 2.4}, "Mg–Nb": {"least_angstrom": 3.44, "mean_angstrom": 3.6}}, "in_the_top_angstrom_of_a_cell_of_the_bare_face": "2 B", "area_angstrom2": 74.9, "film_principal_strains": [0.0502, -0.067], "angle_as_laid_between_film_shortest_in_plane_bond_and_face_shortest_repeat_degrees": 21.1, "k_mesh": [5, 2, 1], "crystals": ["AgMg is indexed in Pm-3m, with a = 3.288 Å, as DFT relaxed it. It started from the Crystallography Open Database's entry 1509456, which PET-MAD relaxed first."], "structure_relaxed_by_PET_MAD": {"cell_angstrom": [[4.65, 2.684, 0.0], [-9.299, 10.738, 0.0], [0.0, 0.0, 28.328]], "elements": ["B", "B", "B", "B", "B", "B", "B", "B", "B", "B", "B", "B", "B", "B", "B", "B", "B", "B", "Nb", "Nb", "Nb", "Nb", "Nb", "Nb", "Nb", "Nb", "Nb", "B", "B", "B", "B", "B", "B", "B", "B", "B", "B", "B", "B", "B", "B", "B", "B", "B", "B", "Nb", "Nb", "Nb", "Nb", "Nb", "Nb", "Nb", "Nb", "Nb", "B", "B", "B", "B", "B", "B", "B", "B", "B", "B", "B", "B", "B", "B", "B", "B", "B", "B", "Nb", "Nb", "Nb", "Nb", "Nb", "Nb", "Nb", "Nb", "Nb", "Mg", "Mg", "Mg", "Mg", "Mg", "Ag", "Ag", "Ag", "Ag", "Ag", "Mg", "Mg", "Mg", "Mg", "Mg", "Ag", "Ag", "Ag", "Ag", "Ag", "Mg", "Mg", "Mg", "Mg", "Mg", "Ag", "Ag", "Ag", "Ag", "Ag", "Mg", "Mg", "Mg", "Mg", "Mg", "Ag", "Ag", "Ag", "Ag", "Ag"], "positions_angstrom": [[-6.201, 8.93, 13.692], [-4.637, 6.275, 13.655], [-3.101, 8.918, 13.675], [-3.108, 3.6, 13.698], [-1.57, 6.285, 13.671], [3.102, 3.589, 13.707], [-0.001, 3.604, 13.699], [-4.642, 11.627, 13.707], [1.566, 0.892, 13.71], [-4.656, 9.824, 13.695], [-3.103, 7.158, 13.555], [-6.192, 7.134, 13.696], [-1.554, 4.493, 13.688], [-0.015, 7.186, 13.696], [0.01, 1.798, 13.728], [1.541, 4.499, 13.688], [-7.74, 9.828, 13.675], [3.11, 1.799, 13.724], [-6.198, 10.734, 12.008], [-4.66, 8.055, 11.989], [-3.102, 10.73, 11.986], [-3.104, 5.364, 11.992], [-1.542, 8.06, 11.969], [-1.552, 2.694, 12.01], [-0.007, 5.375, 11.986], [-0.002, 0.001, 12.003], [1.549, 2.689, 12.006], [-6.205, 8.952, 10.335], [-4.648, 6.266, 10.326], [-3.105, 8.949, 10.33], [-3.099, 3.577, 10.336], [-1.552, 6.262, 10.331], [3.098, 3.58, 10.347], [-0.001, 3.58, 10.344], [-4.652, 11.634, 10.344], [1.548, 0.897, 10.347], [-4.654, 9.845, 10.335], [-3.103, 7.157, 10.326], [-6.203, 7.161, 10.328], [-1.55, 4.472, 10.336], [0.001, 7.157, 10.329], [-0.001, 1.79, 10.348], [1.55, 4.474, 10.343], [-7.751, 9.845, 10.342], [3.098, 1.791, 10.347], [-6.199, 10.738, 8.665], [-4.65, 8.053, 8.665], [-3.1, 10.738, 8.665], [-3.1, 5.369, 8.665], [-1.55, 8.053, 8.665], [-1.55, 2.684, 8.665], [0.0, 5.369, 8.665], [0.0, 0.0, 8.665], [1.55, 2.684, 8.665], [-6.2, 8.948, 6.991], [-4.65, 6.264, 6.991], [-3.1, 8.948, 6.991], [1.549, 6.264, 6.991], [-1.55, 6.264, 6.991], [3.099, 3.579, 6.991], [-0.0, 3.579, 6.991], [-4.65, 11.632, 6.991], [1.549, 0.895, 6.991], [-4.649, 9.843, 6.991], [-3.099, 7.159, 6.991], [-6.199, 7.159, 6.991], [-1.549, 4.474, 6.991], [0.001, 7.159, 6.991], [0.001, 1.79, 6.991], [1.55, 4.474, 6.991], [-7.749, 9.843, 6.991], [3.1, 1.79, 6.991], [-6.199, 10.738, 5.5], [-4.65, 8.054, 5.5], [-3.1, 10.738, 5.5], [-3.1, 5.369, 5.5], [-1.55, 8.054, 5.5], [-1.55, 2.685, 5.5], [0.0, 5.369, 5.5], [0.0, 0.0, 5.5], [1.55, 2.685, 5.5], [-3.111, 10.66, 15.403], [-7.354, 20.872, 15.762], [-4.43, 13.363, 15.481], [-7.756, 13.577, 15.447], [-4.663, 18.906, 15.469], [-1.643, 14.058, 15.937], [-0.559, 11.519, 15.938], [-5.84, 15.588, 15.888], [-7.189, 17.982, 15.912], [-9.651, 19.408, 15.971], [-0.224, 13.379, 18.193], [-1.986, 9.373, 18.14], [-3.13, 15.012, 18.197], [-5.64, 16.922, 18.212], [-8.45, 18.374, 18.276], [-2.703, 12.214, 17.85], [0.461, 10.49, 18.24], [-5.451, 13.628, 18.034], [-3.255, 18.115, 17.888], [-6.107, 19.775, 17.952], [-1.062, 11.381, 20.503], [-7.571, 20.508, 20.503], [-3.852, 12.992, 20.503], [-6.642, 14.602, 20.503], [-4.782, 18.898, 20.503], [-1.527, 14.334, 20.504], [1.263, 12.723, 20.504], [-4.317, 15.945, 20.504], [-7.106, 17.555, 20.504], [-9.896, 19.166, 20.504], [-0.132, 13.529, 22.828], [-1.992, 9.234, 22.828], [-2.922, 15.139, 22.828], [-5.712, 16.75, 22.828], [-8.501, 18.361, 22.828], [-2.457, 12.186, 22.828], [0.333, 10.576, 22.828], [-5.247, 13.797, 22.828], [-3.387, 18.092, 22.828], [-6.176, 19.703, 22.828]]}, "structure_relaxed_by_DFT": {"cell_angstrom": [[4.65, 2.684, 0.0], [-9.299, 10.738, 0.0], [0.0, 0.0, 28.328]], "elements": ["B", "B", "B", "B", "B", "B", "B", "B", "B", "B", "B", "B", "B", "B", "B", "B", "B", "B", "Nb", "Nb", "Nb", "Nb", "Nb", "Nb", "Nb", "Nb", "Nb", "B", "B", "B", "B", "B", "B", "B", "B", "B", "B", "B", "B", "B", "B", "B", "B", "B", "B", "Nb", "Nb", "Nb", "Nb", "Nb", "Nb", "Nb", "Nb", "Nb", "B", "B", "B", "B", "B", "B", "B", "B", "B", "B", "B", "B", "B", "B", "B", "B", "B", "B", "Nb", "Nb", "Nb", "Nb", "Nb", "Nb", "Nb", "Nb", "Nb", "Mg", "Mg", "Mg", "Mg", "Mg", "Ag", "Ag", "Ag", "Ag", "Ag", "Mg", "Mg", "Mg", "Mg", "Mg", "Ag", "Ag", "Ag", "Ag", "Ag", "Mg", "Mg", "Mg", "Mg", "Mg", "Ag", "Ag", "Ag", "Ag", "Ag", "Mg", "Mg", "Mg", "Mg", "Mg", "Ag", "Ag", "Ag", "Ag", "Ag"], "positions_angstrom": [[-6.193, 8.917, 13.668], [-4.637, 6.272, 13.629], [-3.093, 8.912, 13.638], [-3.109, 3.607, 13.67], [-1.57, 6.287, 13.637], [3.103, 3.596, 13.699], [-0.011, 3.602, 13.682], [-4.642, 11.613, 13.699], [1.568, 0.885, 13.693], [-4.655, 9.806, 13.675], [-3.102, 7.154, 13.518], [-6.19, 7.128, 13.661], [-1.566, 4.496, 13.672], [-0.017, 7.188, 13.662], [0.002, 1.798, 13.727], [1.54, 4.502, 13.669], [-7.738, 9.82, 13.653], [3.111, 1.792, 13.715], [-6.2, 10.726, 11.997], [-4.653, 8.048, 11.956], [-3.103, 10.737, 11.968], [-3.103, 5.365, 11.955], [-1.546, 8.055, 11.931], [-1.557, 2.689, 11.996], [-0.001, 5.368, 11.967], [-0.01, 0.002, 12.003], [1.549, 2.68, 12.004], [-6.208, 8.954, 10.326], [-4.649, 6.265, 10.31], [-3.105, 8.951, 10.32], [-3.097, 3.57, 10.324], [-1.549, 6.259, 10.319], [3.098, 3.577, 10.341], [0.002, 3.575, 10.338], [-4.654, 11.636, 10.34], [1.546, 0.895, 10.344], [-4.655, 9.848, 10.326], [-3.099, 7.158, 10.305], [-6.204, 7.163, 10.32], [-1.545, 4.467, 10.327], [0.003, 7.152, 10.32], [0.001, 1.787, 10.345], [1.552, 4.468, 10.336], [-7.754, 9.846, 10.334], [3.097, 1.79, 10.343], [-6.199, 10.738, 8.665], [-4.65, 8.053, 8.665], [-3.1, 10.738, 8.665], [-3.1, 5.369, 8.665], [-1.55, 8.053, 8.665], [-1.55, 2.684, 8.665], [0.0, 5.369, 8.665], [0.0, 0.0, 8.665], [1.55, 2.684, 8.665], [-6.2, 8.948, 6.991], [-4.65, 6.264, 6.991], [-3.1, 8.948, 6.991], [1.549, 6.264, 6.991], [-1.55, 6.264, 6.991], [3.099, 3.579, 6.991], [-0.0, 3.579, 6.991], [-4.65, 11.632, 6.991], [1.549, 0.895, 6.991], [-4.649, 9.843, 6.991], [-3.099, 7.159, 6.991], [-6.199, 7.159, 6.991], [-1.549, 4.474, 6.991], [0.001, 7.159, 6.991], [0.001, 1.79, 6.991], [1.55, 4.474, 6.991], [-7.749, 9.843, 6.991], [3.1, 1.79, 6.991], [-6.199, 10.738, 5.5], [-4.65, 8.054, 5.5], [-3.1, 10.738, 5.5], [-3.1, 5.369, 5.5], [-1.55, 8.054, 5.5], [-1.55, 2.685, 5.5], [0.0, 5.369, 5.5], [0.0, 0.0, 5.5], [1.55, 2.685, 5.5], [-3.125, 10.593, 15.407], [-7.429, 20.811, 15.751], [-4.332, 13.331, 15.527], [-7.755, 13.619, 15.46], [-4.691, 18.933, 15.463], [-1.586, 14.132, 15.961], [-0.641, 11.514, 15.957], [-5.742, 15.512, 15.971], [-7.16, 17.869, 15.952], [-9.674, 19.333, 15.963], [-0.204, 13.382, 18.216], [-1.979, 9.364, 18.134], [-3.113, 15.05, 18.206], [-5.624, 16.95, 18.243], [-8.451, 18.381, 18.277], [-2.687, 12.23, 17.836], [0.459, 10.489, 18.231], [-5.402, 13.618, 18.11], [-3.236, 18.135, 17.88], [-6.112, 19.788, 17.934], [-1.062, 11.386, 20.5], [-7.572, 20.513, 20.5], [-3.852, 12.996, 20.5], [-6.642, 14.607, 20.5], [-4.782, 18.902, 20.5], [-1.527, 14.339, 20.5], [1.262, 12.728, 20.5], [-4.317, 15.949, 20.5], [-7.107, 17.56, 20.5], [-9.896, 19.171, 20.5], [-0.132, 13.533, 22.825], [-1.992, 9.238, 22.825], [-2.922, 15.144, 22.825], [-5.712, 16.755, 22.825], [-8.502, 18.365, 22.825], [-2.457, 12.191, 22.825], [0.333, 10.58, 22.825], [-5.247, 13.802, 22.825], [-3.387, 18.097, 22.825], [-6.177, 19.708, 22.825]]}, "work_of_adhesion_is_capped": "The calculated work to part is larger than the metal's own work of cohesion, so the work of adhesion is the latter. The work to part is the interface's, and a margin of under about 0.1 J/m² doesn't settle which would break first.", "notes_on_the_results": {"warnings": ["The first layer's atoms have moved sideways against one another by 1.0 Å in rms, so that layer has turned or rearranged under the rest of the film, and the results are for that structure. In PET-MAD this placing takes 2.15 J/m² to part, against a median of 2.09 for all 16."]}, "run_times": ["search of a film's placings with PET-MAD (121 atoms): 114 s on 16 vCPUs (AMD EPYC).", "r²SCAN+rVV10 relaxation of a slab, 5 runs (40 to 121 atoms): 55 to 487 s each on 16 vCPUs (AMD EPYC)."]}